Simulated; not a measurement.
{"formula": "Sr3FeTa2O9", "space_group": "C2/m", "property": "band gap and magnetic moments under pressure", "method": {"name": "r²SCAN+U (U = 2.5 eV on Fe), from cells of slightly less and more volume with the shape and atoms relaxed, at 0 K", "program": "dft", "known_error": "In our tests of r²SCAN on nine mostly stiff crystals without moments, the gap's dE/d ln V was on average 1.0 eV from the measured one and its dE/dP 7 meV per GPa, though a soft crystal's error per GPa can be many times that, and those tests say nothing of a magnet's slopes."}, "notes": ["The slopes leave out spin–orbit coupling, which can change them.", "The remaining notes are on the crystal's structure and ground state.", "In our tests on oxides, the gap in r²SCAN with a U missed measured ones by 0.5 eV on average, and was about as often too wide as too narrow.", "r²SCAN+U can choose the wrong magnetic order, or give one to a crystal that really has none.", "With a U, an order of the d orbitals can distort a crystal far more than it really does."], "caution": "Some of these results are doubtful; see the notes after them.", "values": {"gap_slope_with_pressure_meV_per_GPa": null, "gap_slope_with_log_volume_eV": null, "least_direct_gap_slope_with_log_volume_eV": null, "log_moment_slope_with_log_volume": null, "hydrostatic_bulk_modulus_GPa": null}, "structure": {"cell": {"a": 9.892, "b": 5.64, "c": 7.03, "beta": 90.3}, "sites": [["Sr", "2a", 0, 0, 0], ["Sr", "4i", 0.3353, 0, 0.6606], ["Fe", "2c", 0, 0, 0.5], ["Ta", "4i", 0.3347, 0, 0.1755], ["O", "2b", 0, 0.5, 0], ["O", "4e", 0.25, 0.25, 0], ["O", "4i", 0.1771, 0, 0.3313], ["O", "8j", 0.0804, 0.2533, 0.68]], "relaxed_in": "r²SCAN+U (U = 2.5 eV on Fe)", "starting_structure": "a calculated one from the Alexandria database"}, "ground_state": {"method": "r²SCAN+U", "program": "dft", "energy_above_hull_meV_per_atom": 5, "band_gap_eV": 1.53, "band_gap_with_spin_orbit_eV": 1.47, "magnetic_order": "antiferromagnetic"}, "notes_on_the_results": {"notes": ["Under pressure the cell has a strain that costs next to nothing, so no slope is given.", "Its elastic constants didn't settle whether the structure is mechanically stable, and these results are for it with its symmetry kept.", "The remaining notes are on the crystal's structure and ground state.", "The crystal's relaxation began in space group P-3m1 with 15 atoms in the primitive cell, and didn't keep that symmetry.", "The lowest calculated mixture of competing phases rests on the fitted energy of Fe, with which that metal's compounds are usually off by 0.1 eV for each of its atoms, and seldom by over 0.3. Alloys and other metal-rich compounds of Fe are left out in r²SCAN+U, and one of them might lower the mixture."]}, "run_times": {"this_property": ["r²SCAN+U relaxation in a fixed cell, 7 runs (30 atoms, 96 k-points, spin-polarised): from 3.2 min (3 steps) to 15 min (13 steps) on 16 vCPUs (Intel Xeon), summing to 52 min."]}}